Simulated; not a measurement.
{"formula": "Zr3Cu6Ga5", "space_group": "Immm", "property": "electric field gradients and quadrupole couplings", "method": {"name": "r²SCAN", "program": "dft", "known_error": "In our tests on 74 crystals, 83 quadrupole couplings of various elements lay typically 10% from the measured ones, and within 25% four times in five, though small ones can be far off."}, "notes": ["The gradients are for atoms at rest. Vzz is the tensor's principal value of largest size. A coupling is the size of eQVzz/h, for the isotope's tabulated quadrupole moment Q (Stone, IAEA, INDC(NDS)-0833, 2021). A site's number counts its element's sites in the structure's order."], "structure": {"cell": {"a": 4.048, "b": 8.731, "c": 11.89}, "sites": [["Zr", "2a", 0, 0, 0], ["Zr", "4i", 0, 0, 0.3005], ["Cu", "4h", 0, 0.1825, 0.5], ["Cu", "8l", 0, 0.2806, 0.1356], ["Ga", "2d", 0.5, 0, 0.5], ["Ga", "8l", 0, 0.3594, 0.3409]], "relaxed_in": "r²SCAN", "starting_structure": "a guess, made by putting other elements into another crystal's structure, and relaxing or resizing it with learned potentials"}, "values": {"sites": {"Zr1": {"Vzz_1e21_V_per_m2": -6.41, "asymmetry": 0.06, "isotope": "91Zr", "quadrupole_coupling_size_MHz": 27.3, "highest_NQR_line_MHz": 8.18}, "Zr2": {"Vzz_1e21_V_per_m2": 2.93, "asymmetry": 0.33, "isotope": "91Zr", "quadrupole_coupling_size_MHz": 12.4, "highest_NQR_line_MHz": 3.66}, "Cu1": {"Vzz_1e21_V_per_m2": 2.67, "asymmetry": 0.35, "Vzz_axis": "along b", "isotope": "63Cu", "quadrupole_coupling_size_MHz": 14.2, "highest_NQR_line_MHz": 7.26}, "Cu2": {"Vzz_1e21_V_per_m2": 1.21, "asymmetry": 0.04, "Vzz_axis": "at 78° to its shortest bond (to Ga)", "isotope": "63Cu", "quadrupole_coupling_size_MHz": 6.44, "highest_NQR_line_MHz": 3.22}, "Ga1": {"Vzz_1e21_V_per_m2": -1.28, "asymmetry": 0.62, "isotope": "69Ga", "quadrupole_coupling_size_MHz": 5.29, "highest_NQR_line_MHz": 2.81}, "Ga2": {"Vzz_1e21_V_per_m2": 4.82, "asymmetry": 0.38, "isotope": "69Ga", "quadrupole_coupling_size_MHz": 19.9, "highest_NQR_line_MHz": 10.2}}}, "ground_state": {"method": "r²SCAN", "program": "dft", "energy_above_hull_meV_per_atom": 8, "magnetic_order": "none"}, "notes_on_the_results": {"notes": ["By Löwdin's projections, Cu1's d orbitals hold 9.70 electrons, and dxy + dx²−y² − (dxz + dyz)/2 − dz² is +0.01, with z along the axis of Vzz; Cu2's d orbitals hold 9.68 electrons, and dxy + dx²−y² − (dxz + dyz)/2 − dz² is −0.04, with z along the axis of Vzz. These counts move charge from anions to cations, so they compare only between sites with like neighbours, and to about 0.03 electron. A positive imbalance makes Vzz more positive, but uneven p orbitals, which aren't counted, often outweigh it.", "At Zr1, Zr2, Ga1 and Ga2, a coarser mesh of k-points may change the gradient by up to a quarter, or by 0.04 × 10²¹ V/m² where it is small."]}, "run_times": {"this_property": ["r²SCAN single point with electric field gradients, 2 runs (14 atoms): 23 s (432 k-points) and 49 s (1,080 k-points) on 16 vCPUs (Intel Xeon).", "r²SCAN single point (14 atoms, 432 k-points): 30 s on 16 vCPUs (Intel Xeon).", "Together these used 27 vCPU-minutes."]}}